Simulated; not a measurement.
{"formula": "Ga2SbTe4", "space_group": "P4/nnc", "property": "relaxed structure and formation energy", "method": {"name": "r²SCAN+rVV10", "program": "dft"}, "notes": ["A learned potential took the relaxation's first steps, and DFT finished it. No distortion of lower symmetry was looked for, except any that an order of spins or orbitals brings, so the crystal may be unstable against one.", "The values with spin–orbit coupling rest on a further run, with no atom moved. All the others leave it out.", "The hull is built from a list of measured and predicted phases of these elements, in the same method. Most of those were relaxed by a learned potential and then loosely by DFT, which in a few left the potential's cell as it was.", "A label such as Ga1 counts that element's sites, in the structure's order.", "Our list of phases has no other structure of this formula, so none was compared.", "Without spin–orbit coupling, a narrow gap in r²SCAN+rVV10 of a compound of Sb, Te, Hg or Tl can be too wide as well as too narrow."], "values": {"formation_energy_eV_per_atom": -0.301, "energy_above_hull_meV_per_atom": 3, "cohesive_energy_eV_per_atom": 3.0, "band_gap_eV": 0.95, "gap_is_direct": false, "least_direct_gap_eV": 1.04, "density_g_per_cm3": 5.68, "volume_Å3_per_atom": 32.23, "magnetic_order": "none", "formation_energy_with_spin_orbit_eV_per_atom": -0.294, "band_gap_with_spin_orbit_eV": 0.9, "least_direct_gap_with_spin_orbit_eV": 0.93, "dimensions_of_bonding": 3, "is_polar": false, "nearest_neighbours_Å": {"Ga–Te": 2.63, "Sb–Sb": 3.06}, "neighbours": {"Ga1": "4 Te at 2.63 Å [GaTe₄ tetrahedron, angles 101 to 117°]", "Ga2": "4 Te at 2.65 Å [GaTe₄ tetrahedron, angles 100 to 114°]", "Sb": "1 Sb at 3.06 Å and 4 Te at 3.11 Å [SbTe₄, flat, with angles of 90 and 175°]", "Te": "2 Ga at 2.63 and 2.65 Å (79° apart) and 1 Sb at 3.11 Å"}, "shortest_distances_of_other_pairs_Å": {"Ga–Ga": 3.36}, "lowest_mixture_of_other_formulas": [{"formula": "Ga7Te10", "space_group": "R32", "share_of_atoms": 0.694, "formation_energy_eV_per_atom": -0.388, "structure_is_from": "the Materials Project"}, {"formula": "Sb8Te9", "space_group": "R-3m", "share_of_atoms": 0.289, "formation_energy_eV_per_atom": -0.115}, {"formula": "Sb2Te3", "space_group": "R-3m", "share_of_atoms": 0.017, "formation_energy_eV_per_atom": -0.128, "structure_is_from": "the Materials Project"}], "energy_above_that_mixture_meV_per_atom": 3}, "structure": {"origin_choice": 2, "cell": {"a": 8.197, "c": 13.429}, "sites": [["Ga", "4c", 0.25, 0.75, 0.75], ["Ga", "4d", 0.25, 0.75, 0], ["Sb", "4e", 0.25, 0.25, 0.1361], ["Te", "16k", 0.0677, 0.5817, 0.126]], "relaxed_in": "r²SCAN+rVV10", "before_relaxation": {"source": "a guess, made by putting other elements into another crystal's structure, and relaxing or resizing it with learned potentials", "space_group": "P4/nnc", "origin_choice": 2, "cell": {"a": 8.338, "c": 13.512}, "sites": [["Ga", "4c", 0.25, 0.75, 0.75], ["Ga", "4d", 0.25, 0.75, 0], ["Sb", "4e", 0.25, 0.25, 0.1388], ["Te", "16k", 0.0738, 0.5809, 0.1263]]}}, "notes_on_the_results": {"notes": ["Through its 4 Te, each Ga shares edges with 2 Ga, and corners with 4 Sb. Through its 4 Te, Sb shares corners with 8 Ga.", "The formation energy is relative to α-Ga, rhombohedral Sb and trigonal Te.", "The relaxed crystal is itself among the listed phases, one built by analogy with a form of BiGa₂Se₄.", "No moments survive from a start with parallel spins.", "The band gap is indirect, from M to A. At their nearest, the two edges' k-points lie 0.23 Å⁻¹ apart. The least direct gap lies at A."], "on_the_method": {"known_error": "On compounds with a large volume per atom in our tests, it missed measured formation enthalpies by 0.06 eV per atom and volumes by 1.7% on average. Its competing phases and elements may have used any of our builds. Put on one zero, their energies agreed within 0.13 meV per atom in nine of ten, but about one magnetic run in fifty ended in another state."}}, "run_times": {"relaxation_and_ground_state": ["The learned potential PET-MAD, first guess at the structure, which DFT may not use (28 atoms): 9 s on 4 vCPUs (Intel Xeon).", "r²SCAN+rVV10 single point, 2 runs (28 atoms): 10 s (75 k-points) and 13 s (18 k-points, spin-polarised) on 16 vCPUs (AMD EPYC).", "r²SCAN+rVV10 single point (28 atoms, 8 k-points): 20 s on 4 vCPUs (Intel Xeon).", "r²SCAN+rVV10 relaxation (28 atoms, 18 k-points, 7 steps): 12 s on 16 vCPUs (AMD EPYC).", "r²SCAN+rVV10 single point with band energies, 4 runs (28 atoms, 18 k-points): from 9 s (bands at 12 k-points) to 26 s (bands at 41 k-points) on 16 vCPUs (AMD EPYC), summing to 62 s.", "r²SCAN+rVV10+SOC single point with band energies (28 atoms, 8 k-points, bands at 11 k-points): 32 s on 16 vCPUs (AMD EPYC).", "Together these used 36 vCPU-minutes."]}}